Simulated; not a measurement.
{"formula": "Ca2Cd2As3", "space_group": "C2/m", "property": "refractive index and optical absorption", "method": {"name": "r²SCAN by independent particles, moved to HSE06's gap, without excitons, local fields, phonons or spin–orbit coupling", "program": "dft", "known_error": "In our tests on 54 crystals with direct gaps over 1.2 eV, it missed the refractive index measured below the gap by 3% on average, while Abbe numbers were about a quarter too high, and absorption near the edge was often only half the measured."}, "notes": ["Local fields, which are strong in a molecule or a molecular ion, would lower the index most along its bonds, and can halve the birefringence.", "Coordinates of k are in the reciprocal axes of the conventional cell."], "structure": {"cell": {"a": 15.975, "b": 4.372, "c": 11.996, "beta": 125.96}, "sites": [["Ca", "4i", 0.112, 0, 0.4593], ["Ca", "4i", 0.2324, 0, 0.8272], ["Cd", "4i", 0.0885, 0, 0.1587], ["Cd", "4i", 0.4501, 0, 0.1869], ["As", "4i", 0.1337, 0, 0.9766], ["As", "4i", 0.3396, 0, 0.6792], ["As", "4i", 0.4144, 0, 0.384]], "relaxed_in": "r²SCAN", "starting_structure": "a calculated one, made by putting other elements into a structure from the Materials Project or the Crystallography Open Database and relaxing it with the learned potential PET-OMat"}, "values": {"refractive_index_at_long_wavelengths": 3.32, "electronic_permittivity": 11.0, "refractive_index_at_589_nm": 3.94, "refractive_index_at_589_nm_by_polarisation": {"along b": 3.72, "at 4° from a": 3.83, "nearly perpendicular to the ab plane": 4.27}, "birefringence_at_long_wavelengths": 0.175, "birefringence_at_589_nm": 0.556, "abbe_number": null, "onset_of_direct_absorption_at_1_per_μm_eV": 1.08, "onset_above_band_gap_eV": 0.18, "onset_of_direct_absorption_at_10_per_μm_eV": 1.92, "direct_absorption_at_589_nm_per_μm": 16, "efficiency_of_an_ideal_solar_cell_0.5_μm_thick_by_direct_absorption_percent": 23.9}, "ground_state": {"method": "r²SCAN", "program": "dft", "energy_above_hull_meV_per_atom": 23, "magnetic_order": "none"}, "notes_on_the_results": {"notes": ["Every transition is moved up by 0.26 eV, which makes the least direct gap 0.98 eV, as in HSE06. The band gap in HSE06 is 0.91 eV, and without phonons nothing is absorbed between the two.", "The transition across r²SCAN's least direct gap, at a point near k = (0.31, 0.01, 0.16), is weak: its Kane energy 2|p|²/m is 0.66 eV, as a mean over polarisations. The first transition at that point whose mean Kane energy is 1 eV or more lies 0.28 eV higher.", "Some polarisation reaches 1 per μm at 0.99 eV, and at 1.53 eV all of them do, a spread of 0.54 eV. The first polarisation lies along b and the last at 46° from a, 90° apart.", "Up to 8 eV, the mean ε₂, smoothed by 0.1 eV, has a peak of 19 at 3.9 eV.", "Light of 589 nm lies above the direct gap, so the index there is the real part of a complex one, which we haven't tested and which can change fast with the wavelength. The mean index doesn't rise from 656 nm to 486, where it is 4.09 and 3.92, so it has no Abbe number.", "Sunlight (AM1.5G) offers 52.1 mA/cm² above the band gap of 0.91 eV, of which a film 500 nm thick on a mirror, with no reflection at its front, absorbs 42.2 by direct transitions. With only the radiative loss of a perfect absorber with that gap, a film's efficiency would be 23.9%.", "The onsets share the error of HSE06's gap. In our tests on 27 semiconductors to which it gave under 1 eV, HSE06 missed the measured gap by 0.2 eV on average.", "The remaining notes are on the crystal's structure and ground state.", "At its size, the gap in r²SCAN is typically 20 to 40% too narrow, by our tests, and can be under half the real one."]}, "run_times": {"this_property": ["HSE06 single point with band energies (14 atoms, 54 k-points, bands at 8 k-points): 36 s on 16 vCPUs (AMD EPYC).", "r²SCAN single point with independent-particle optics (14 atoms, 108 k-points, 188 bands, k·p interpolation between the k-points): 71 s on 4 vCPUs (AMD EPYC).", "r²SCAN single point with independent-particle optics (14 atoms, 108 k-points, 1 k-point for the optics, 41 empty bands): 24 s on 4 vCPUs (AMD EPYC).", "Together these used 16 vCPU-minutes."]}}